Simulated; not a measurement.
{"formula": "CaLaIrPd", "space_group": "F-43m", "property": "orbital make-up of the electronic states", "method": {"name": "r²SCAN, with Löwdin's projections of the states", "program": "our DFT code", "known_error": "In our tests on 61 crystals, our DFT code and VASP agreed within 0.05 eV on a centre and 1 point on a share nine times in ten, but another choice of orbitals often changes a share by 10 to 60% of itself, and typically moves a centre by 0.1 eV, or by 0.3 for an early metal's d and 0.7 for a metal's p."}, "notes": ["Our DFT code projects the states on free atoms' orbitals, made orthogonal by Löwdin's method, and our own script averages over energy, so counts and shares are approximate.", "A shell's centre is the mean energy of the middle 80% of its filled states, over all its element's atoms, and its marks are the means around their 10% and 90% points. Its count includes its share of the bonds, so a formally empty shell has one too.", "Energies are from the Fermi level, and states are counted down to −12 eV, or −17 for La 5d. A shell may have gaps between its marks, so its centre is a mean and needn't be a level. Weight in a distant band can pull a mark far out, and the centre too.", "Densities of states are of both spins, and are converged to about 5%, except beside narrow peaks and in dips. Those at the Fermi level are averaged over about 0.1 eV, so beside a steep edge they take in its tail.", "The rest of the states lies in shells that aren't named, such as most elements' outer s, or in no orbital, as between the atoms. Most metals' empty p shells aren't projected on, so their neighbours' counts and shares take in part of that weight.", "The empty d shell of Ca is projected on for the shares, and not for the counts.", "The d shells of Ca and La are wide enough to take in part of the neighbours' states, so their weight in the filled states and at the Fermi level can be too high.", "The f shell of La is empty in the free atom, so its count is mixed in from other states, and its weight in the filled states and at the Fermi level depends much on the projection.", "These states are calculated without spin–orbit coupling, which would split Ir 5d."], "values": {"filled_shells": {"La 5d": {"electrons_per_atom": 2.3, "centre_eV": -2.39, "lower_mark_eV": -3.7, "upper_mark_eV": -0.6}, "La 4f": {"electrons_per_atom": 0.2, "centre_eV": -1.76, "lower_mark_eV": -3.0, "upper_mark_eV": -0.4}, "Ir 5d": {"electrons_per_atom": 8.3, "centre_eV": -1.71, "lower_mark_eV": -2.9, "upper_mark_eV": -0.9}, "Pd 4d": {"electrons_per_atom": 9.4, "centre_eV": -2.73, "lower_mark_eV": -3.4, "upper_mark_eV": -1.5}}, "states_at_the_fermi_level_per_eV_per_atom": 0.21, "mean_states_per_eV_per_atom_in_ranges_from_the_fermi_level": {"−1.5 to 0 eV": 0.89, "−0.3 to 0 eV": 0.62, "0 to 0.3 eV": 0.099, "0 to 1.5 eV": 0.42}, "shares_at_the_fermi_level_percent": {"Ir 5d": 23, "La 5d": 22, "Ca 3d": 14, "Pd 4d": 10, "La 4f": 3, "the rest": 29}, "states_at_the_fermi_level_per_eV_per_atom_of_its_element": {"Ca 3d": 0.11, "La 5d": 0.19, "La 4f": 0.022, "Ir 5d": 0.2, "Pd 4d": 0.08}}, "structure": {"cell": {"a": 7.067}, "sites": [["Ca", "4a", 0, 0, 0], ["La", "4b", 0.5, 0.5, 0.5], ["Ir", "4c", 0.25, 0.25, 0.25], ["Pd", "4d", 0.75, 0.75, 0.75]], "relaxed_in": "r²SCAN", "starting_structure": "a calculated one from the Alexandria database"}, "ground_state": {"method": "r²SCAN", "program": "our DFT code", "energy_above_hull_meV_per_atom": 97, "magnetic_order": "none"}, "notes_on_the_results": {"notes": ["Within 1.5 eV of the Fermi level the density of states, per eV and atom and averaged over about 0.1 eV, is highest (3.74) at the lower end of that range. Within 1.5 eV of the Fermi level it is lowest (0.090) at +0.20 eV."]}, "run_times": {"this_property": ["Our DFT code, r²SCAN single point with density of states, 2 runs (4 atoms, 9×9×9 k-mesh, 16×16×16 k-mesh for the density of states): 21 s each on 4 vCPUs (Intel Xeon).", "Of these, the runs added for the analysis of the shells (methods run: r²SCAN) used 84 vCPU-seconds.", "Of these, the runs added for the analysis of the Fermi level (methods run: r²SCAN) used 84 vCPU-seconds.", "A calculation may also rest on runs that weren't added for it."]}}